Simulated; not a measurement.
{"formula": "ScRh3", "space_group": "Pm-3m", "property": "relaxed structure and ground state", "method": {"name": "BEEF-vdW", "program": "VASP 6.6.1", "in_general": "The crystal is relaxed with density functional theory in VASP, a plane-wave PAW code, using BEEF-vdW, a nonlocal van der Waals functional that was trained on molecules, solids and surfaces, with spin. DFT starts from a learned potential's guess (PET-MAD or PET-OMat) where that lies near the starting structure, and from the starting structure too where the guess goes far. A few collinear magnetic orders are tried wherever a moment survives, and the relaxation keeps the starting symmetry unless such an order lowers it. All this is at 0 K, for perfectly ordered crystals, without zero-point energy, spin–orbit coupling or a Hubbard U. VASP gives the energies, forces and stresses, and our own optimiser moves the atoms and the cell, with the stress corrected for the finite cutoff."}, "structure": {"cell": {"a": 3.945}, "sites": [["Sc", "1a", 0, 0, 0], ["Rh", "3c", 0, 0.5, 0.5]], "relaxed_in": "BEEF-vdW", "starting_structure": "a measured one from the Crystallography Open Database", "before_relaxation": {"space_group": "Pm-3m", "cell": {"a": 3.9}, "sites": [["Sc", "1a", 0, 0, 0], ["Rh", "3c", 0, 0.5, 0.5]]}}, "values": {"volume_Å3_per_atom": 15.35, "density_g_per_cm3": 9.56, "formation_energy_eV_per_atom": -0.627, "band_gap_eV": 0.0, "magnetic_order": "none"}, "measured": ["Measured at an unlisted temperature: a = 3.900 Å (Dwight et al., Acta Crystallographica 14, 75, 1961; COD 2310176). The relaxed volume is 3.5% larger."], "notes_on_the_results": {"notes": ["Relaxed ScRh₃: space group Pm-3m, 4 atoms in the primitive cell, 15.35 Å³ per atom, 9.56 g/cm³", "Neighbours: Sc has 12 Rh at 2.79 Å [cuboctahedron]. Rh has 4 Sc at 2.79 Å and 8 Rh at 2.79 Å [cuboctahedron]. The shortest Sc–Sc distance is 3.95 Å.", "Formation energy: −0.627 eV per atom, from hcp Sc (space group P6_3/mmc, ferromagnetic in BEEF-vdW, unlike the real metal) and fcc Rh (space group Fm-3m).", "Magnetism: no moments. No lower state came from starting with parallel or opposed spins.", "Band gap (BEEF-vdW): none, so it is a metal. The density of states at the Fermi level, averaged over about 0.1 eV, is 0.94 per eV per atom."]}, "run_times": {"this_calculation": ["VASP, BEEF-vdW single point, 9 runs (light settings): from 23 s (4 atoms, 500 k-points) to 2.0 min (8 atoms, 216 k-points, spin-polarised) on 16 vCPUs, summing to 8.2 min.", "The learned potential PET-OMat, finite-difference Hessian to precondition DFT's relaxation, 2 runs (4 atoms): 18 to 21 s each on 4 vCPUs (AMD EPYC).", "VASP, BEEF-vdW relaxation, 2 runs (4 atoms, 3 steps): 65 s (500 k-points) and 2.1 min (2,048 k-points) on 16 vCPUs (AMD EPYC).", "VASP, BEEF-vdW single point with band energies (4 atoms, 686 k-points, bands at 100 k-points): 28 s on 16 vCPUs (Intel Xeon).", "Together these used 3.2 vCPU-hours."]}}